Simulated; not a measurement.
{"formula": "Ta5Ge3", "space_group": "I4/mcm", "property": "relaxed structure and ground state", "method": {"name": "optB86b-vdW", "program": "VASP 6.6.1", "in_general": "The crystal is relaxed with density functional theory in VASP, a plane-wave PAW code, using optB86b-vdW, a nonlocal van der Waals functional, with spin. DFT starts from a learned potential's guess (PET-MAD or PET-OMat) where that lies near the starting structure, and from the starting structure too where the guess goes far. A few collinear magnetic orders are tried wherever a moment survives, and the relaxation keeps the starting symmetry unless such an order lowers it. All this is at 0 K, for perfectly ordered crystals, without zero-point energy, spin–orbit coupling or a Hubbard U. VASP gives the energies, forces and stresses, and our own optimiser moves the atoms and the cell, with the stress corrected for the finite cutoff."}, "structure": {"cell": {"a": 6.629, "c": 12.013}, "sites": [["Ta", "4c", 0, 0, 0], ["Ta", "16l", 0.1602, 0.6602, 0.1545], ["Ge", "4a", 0, 0, 0.25], ["Ge", "8h", 0.3633, 0.8633, 0]], "relaxed_in": "optB86b-vdW", "starting_structure": "a calculated one from the Materials Project", "before_relaxation": {"space_group": "I4/mcm", "cell": {"a": 6.635, "c": 12.017}, "sites": [["Ta", "4c", 0, 0, 0], ["Ta", "16l", 0.1608, 0.6608, 0.1538], ["Ge", "4a", 0, 0, 0.25], ["Ge", "8h", 0.3641, 0.8641, 0]]}}, "values": {"volume_Å3_per_atom": 16.5, "density_g_per_cm3": 14.13, "formation_energy_eV_per_atom": -0.381, "band_gap_eV": 0.0, "magnetic_order": "none"}, "notes_on_the_results": {"notes": ["Relaxed Ta₅Ge₃: space group I4/mcm, 16 atoms in the primitive cell, 16.50 Å³ per atom, 14.13 g/cm³", "Neighbours: Ta1 has 6 Ge (4 at 2.57 and 2 at 3.00 Å) and 8 Ta at 3.11 Å. Ta2 has 5 Ge (1 at 2.66, 2 at 2.71 and 2 at 2.74 Å) and 10 Ta (6 at 2.85 to 3.13 and 4 at 3.52 Å). Ge1 has 10 Ta (8 at 2.74 and 2 at 3.00 Å). Ge2 has 1 Ge at 2.56 Å and 8 Ta (2 at 2.57, 2 at 2.66 and 4 at 2.71 Å).", "Formation energy: −0.381 eV per atom, from bcc Ta (space group Im-3m) and Ge (space group Fd-3m).", "Magnetism: no moments. No lower state came from starting with parallel spins.", "Band gap (optB86b-vdW): none, so it is a metal. The density of states at the Fermi level, averaged over about 0.1 eV, is 0.43 per eV per atom."]}, "run_times": {"this_calculation": ["VASP, optB86b-vdW single point, 4 runs (16 atoms): from 48 s (16 k-points, spin-polarised, light settings) to 2.6 min (5×5×5 k-mesh, spin-polarised, light settings) on 32 vCPUs, summing to 6.1 min.", "The learned potential PET-OMat, finite-difference Hessian to precondition DFT's relaxation, 2 runs (16 atoms): 11 to 12 s each on 4 vCPUs (AMD EPYC).", "VASP, optB86b-vdW relaxation, 2 runs (16 atoms): 4.7 min (75 k-points, 4 steps) and 9.4 min (200 k-points, 3 steps) on 32 vCPUs (AMD EPYC).", "VASP, optB86b-vdW single point with band energies (16 atoms, 200 k-points, bands at 61 k-points): 4.5 min on 32 vCPUs (AMD EPYC).", "Together these used 13 vCPU-hours."]}}